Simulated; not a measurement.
{"formula": "AcAlF6", "space_group": "R-3m", "property": "band gap", "method": {"name": "HSE06, without phonons or spin–orbit coupling, but for the values that name the coupling", "program": "dft"}, "notes": ["The change that spin–orbit coupling makes to the gap is from HSE06 made self-consistent with it."], "structure": {"cell": {"a": 7.057, "c": 6.803}, "sites": [["Al", "3a", 0, 0, 0], ["Ac", "3b", 0, 0, 0.5], ["F", "18h", 0.1168, 0.8832, 0.1614]], "relaxed_in": "r²SCAN", "starting_structure": "a calculated one from the Open Quantum Materials Database"}, "values": {"band_gap_eV": 9.85, "gap_type": "direct", "valence_top_at": "Γ", "conduction_bottom_at": "Γ", "least_direct_gap_eV": 9.85, "band_gap_with_spin_orbit_eV": 9.86, "least_direct_gap_with_spin_orbit_eV": 9.86}, "ground_state": {"method": "r²SCAN", "program": "dft", "energy_above_hull_meV_per_atom": 0, "band_gap_eV": 8.53, "band_gap_with_spin_orbit_eV": 8.55, "magnetic_order": "none"}, "notes_on_the_results": {"on_the_method": {"known_error": "In our tests on 19 halides to which it gave over 6 eV, HSE06 was 2 eV narrower than the measured gap on average."}}, "run_times": {"this_property": ["HSE06 single point with band energies (8 atoms, 54 k-points, bands at 1 k-point): 5 s on 16 vCPUs (Intel Xeon).", "HSE06 single point (8 atoms, 54 k-points): 4 s on 16 vCPUs (Intel Xeon).", "HSE06+SOC single point (8 atoms, 54 k-points): 1.7 min on 16 vCPUs (Intel Xeon).", "Together these used 29 vCPU-minutes."]}}